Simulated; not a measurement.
{"formula": "ZrI3", "space_group": "Pmmn", "property": "an error bar on a formation energy", "method": {"name": "BEEF-vdW's ensemble, starting from the crystal as relaxed in r²SCAN+rVV10", "program": "VASP 6.6.1", "settings": {"compare": "elements"}, "run_in": "BEEF-vdW", "as_run": ["Energies in BEEF-vdW, by VASP. Each spread is one standard deviation over its ensemble of functionals, with the structures and densities held.", "The crystal was relaxed again in BEEF-vdW, without spin, as its ground state had no moments, and its volume grew by 15.8%."], "by_quantity": ["formation energy: BEEF-vdW, with its ensemble's spread"], "in_general": "The crystal, its elements and competing phases are relaxed in BEEF-vdW, which has an ensemble of variants (Wellendorff et al., 2012). All variants are GGAs with the same dispersion, so their spread misses shared errors. Of our 124 nonmagnetic compounds, 65% had a measured enthalpy within one spread. BEEF-vdW's formation enthalpies averaged 0.18 eV per atom too shallow for insulators, 0.12 for carbides, nitrides and borides, and about right for intermetallics. VASP gives the energies, their parts, forces and stresses, and ASE makes the ensemble's members from the parts. Our own scripts step the structures to their minima, take differences between phases, and work out the members' spread and shares.", "caveats": ["An early structure has it in P6₃/mcm. This is the later one, in Pmmn, with Zr in pairs."]}, "notes": ["Energies in BEEF-vdW, by VASP. Each spread is one standard deviation over its ensemble of functionals, with the structures and densities held.", "It wasn't set against any competing phase."], "caution": "Some of these results are doubtful; see the notes after them.", "structure": {"origin_choice": 2, "cell": {"a": 6.627, "b": 12.664, "c": 7.317}, "sites": [["Zr", "4f", 0.0171, 0.25, 0.2468], ["I", "2a", 0.25, 0.25, 0.9146], ["I", "2b", 0.25, 0.75, 0.4305], ["I", "4e", 0.25, 0.0838, 0.4135], ["I", "4e", 0.25, 0.5886, 0.9139]], "relaxed_in": "r²SCAN+rVV10", "starting_structure": "a calculated one from the Materials Project"}, "values": {"formation_energy_in_BEEF-vdW_in_eV_per_atom": "-0.962 (relaxed again to a c axis 7% longer than its ground state's)", "spread_of_the_formation_energy_over_BEEF-vdW's_ensemble_in_eV_per_atom": "0.08 (relaxed again to a c axis 7% longer than its ground state's)"}, "notes_on_the_results": {"notes": ["The crystal was relaxed again in BEEF-vdW, without spin, as its ground state had no moments, and its volume grew by 15.8%.", "Formation energy: −0.962 eV per atom, with a spread of 0.080, from hcp Zr (space group P6_3/mmc) and solid I₂ (space group Cmce).", "In BEEF-vdW the crystal relaxed again to a c axis 7% longer than its ground state's. So a difference from a value for the ground state's structure may be partly the structure's."], "on_the_method": {"uncertainty_of_the_calculation": {"formation energy": "0.08 eV per atom"}}}, "run_times": {"this_calculation": ["VASP, BEEF-vdW single point, 2 runs (16 atoms): 30 s (8 k-points, light settings) and 3.1 min (32 k-points) on 32 vCPUs.", "The learned potential PET-OMat, finite-difference Hessian to precondition DFT's relaxation, 3 runs (16 atoms): 9 to 14 s each on 4 vCPUs (Intel Xeon), summing to 35 s.", "VASP, BEEF-vdW relaxation, 3 runs (16 atoms): from 7.5 min (36 k-points, 3 steps) to 13 min (18 k-points, 8 steps) on 32 vCPUs, summing to 29 min.", "VASP, BEEF-vdW single point with its error ensemble (16 atoms, 36 k-points): 3.4 min on 32 vCPUs (AMD EPYC).", "VASP, BEEF-vdW single point with its error ensemble, 2 runs: 27 s (2 atoms, 3,179 k-points) and 27 s (4 atoms, 108 k-points) on 16 vCPUs (AMD EPYC).", "Together these used 20 vCPU-hours."]}}